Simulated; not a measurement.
{"formula": "CsDyZnTe3", "space_group": "Cmcm", "property": "band gap", "method": {"name": "HSE06, without phonons or spin–orbit coupling, but for the values that name the coupling", "program": "our DFT code", "known_error": "In our tests on six semiconductors with 4f electrons in the core, HSE06's gap was narrower than the measured one, mostly an edge of absorption, by 0.35 eV on average and by up to 0.6."}, "notes": ["Real 4f levels can lie within the gap, and absorb light below it.", "Coordinates of k are in the reciprocal axes of the conventional cell.", "The remaining notes are on the crystal's structure and ground state.", "Dy is calculated as trivalent, with its 4f electrons held in the core, so their moment and levels are left out. Its PAW file is pslibrary's, regenerated with an added f projector that was set by agreement with VASP.", "The ground state's values with spin–orbit coupling are our DFT code's without it, plus the changes that VASP finds in r²SCAN, since our DFT code can't add it with our PAW files that hold 4f electrons in the core."], "caution": "The crystal's structure or ground state is in some doubt; see the notes after the results.", "structure": {"cell": {"a": 4.376, "b": 16.74, "c": 11.604}, "sites": [["Cs", "4c", 0, 0.2556, 0.25], ["Dy", "4a", 0, 0, 0], ["Zn", "4c", 0, 0.5402, 0.25], ["Te", "4c", 0, 0.9419, 0.25], ["Te", "8f", 0, 0.377, 0.557]], "relaxed_in": "r²SCAN+rVV10", "starting_structure": "a measured one from the Crystallography Open Database"}, "values": {"band_gap_eV": 2.06, "gap_type": "indirect, but nearly direct", "valence_top_at": "Γ", "conduction_bottom_at": "zone-boundary point k = (0, 1, 0)", "least_direct_gap_eV": 2.09, "least_direct_gap_at": "Γ", "band_gap_with_spin_orbit_eV": 1.83, "least_direct_gap_with_spin_orbit_eV": 1.86}, "measured": ["Measured: band gap 2.12 eV (orthorhombic, approximate).", "Measured: band gap 2.12 eV (approximate value)."], "ground_state": {"method": "r²SCAN+rVV10", "program": "our DFT code", "energy_above_hull_meV_per_atom": 0, "band_gap_eV": 1.69, "band_gap_with_spin_orbit_eV": 1.46, "magnetic_order_without_4f_moments": "none"}, "notes_on_the_results": {"notes": ["The gap with spin–orbit coupling is HSE06's, less the 0.23 eV that the coupling takes from the gap in VASP's r²SCAN on this structure. That is only an estimate, and may be too wide, since VASP's band edges weren't searched for. The least direct gap with it is estimated in the same way. The coupling can't be added in our DFT code, since our PAW files with 4f electrons in the core are only scalar-relativistic.", "The remaining notes are on the crystal's structure and ground state.", "The ground state's band edges weren't searched for again with spin–orbit coupling, so its gap with that may be too wide."]}, "run_times": {"this_property": ["Our DFT code, HSE06 single point with band energies (12 atoms, 24 k-points, bands at 3 k-points): 97 s on 16 vCPUs (AMD EPYC)."]}}